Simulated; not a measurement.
{"formula": "Mg4RhCu", "space_group": "I422", "property": "surface energy and work function", "of": {"face": "(1 1 0)", "termination": "half a plane of Mg, with Mg at 1.57 Å beneath it as cut"}, "method": {"name": "r²SCAN on a slab", "program": "dft", "known_error": "In our r²SCAN tests, work functions were 0.2 eV too low on average and up to 0.7 (37 faces of 16 crystals), and five elements' mean surface energies within 21% of measurement; compounds' are untested."}, "notes": ["The surface stress is rough: in our test on one face of a metal, it went from 0.8 to 1.9 N/m with the mesh and the thickness.", "The cut leaves half of one plane on each side, and a face that ends in a whole plane can have very different values.", "The cut breaks 45.6 Mg–Mg (3.01 to 3.49 Å), 8.3 Mg–Cu (2.69 Å) and 8.3 Mg–Rh (2.69 Å) bonds per nm², for the two new faces together.", "The slab is bare and stoichiometric. A learned potential (PET-OMat) chose its cut and starting positions, from which r²SCAN relaxed it. A reconstruction may have been missed, and no other thickness was tried."], "values": {"surface_energy_J_per_m2": 1.19, "work_function_eV": 3.34, "tensile_surface_stress_averaged_over_directions_N_per_m": 0.5, "outer_atoms_move_out_from_slab_middle_A": {"Mg": -0.18}}, "structure": {"cell": {"a": 6.31, "c": 5.401}, "sites": [["Mg", "8j", 0.1757, 0.6757, 0.25], ["Rh", "2a", 0, 0, 0], ["Cu", "2b", 0, 0, 0.5]], "relaxed_in": "r²SCAN", "starting_structure": "a guess, made by putting other elements into another crystal's structure, and relaxing or resizing it with learned potentials", "slab": {"atoms": 48, "thickness_A": 17.8, "surface_cell": {"a": 5.4, "b": 8.92, "gamma": 90.0}}}, "ground_state": {"method": "r²SCAN", "program": "dft", "energy_above_hull_meV_per_atom": 0, "magnetic_order": "none"}, "notes_on_the_results": {"notes": ["Another cut of this face gives 1.18 J/m², as the mean of its two sides."]}, "run_times": {"this_property": ["The learned potential PET-OMat, first guess at the structure, which DFT may not use (6 atoms): 20 s on 4 vCPUs (Intel Xeon).", "The learned potential PET-OMat, screening and relaxations of candidate slabs, 3 runs (at most 112 atoms): from 76 s (1 face) to 2.1 min (13 faces) on 16 vCPUs, summing to 4.7 min.", "r²SCAN relaxation in a fixed cell, 6 runs (cell with vacuum, 4 steps): from 30 s (48 atoms, 35 k-points) to 3.5 min (60 atoms, 21 k-points) on 16 vCPUs, summing to 7.4 min.", "r²SCAN single point, 9 runs: from 19 s to 2.2 min (both of those: 12 atoms, 1,050 k-points) on 16 vCPUs, summing to 12 min.", "r²SCAN single point, 3 runs (6 atoms): from 2.0 min (1,890 k-points) to 2.1 min (1,815 k-points) on 4 vCPUs (Intel Xeon), summing to 6.1 min.", "Together these used 6.8 vCPU-hours.", "These runs were for 6 cuts of its faces together."]}}